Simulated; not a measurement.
{"formula": "K2SrCeO4", "space_group": "P2/m", "property": "relaxed structure and formation energy", "method": {"name": "r²SCAN", "program": "dft", "known_error": "On oxides and halides in our tests, it missed measured formation enthalpies by 0.07 eV per atom and volumes by 1% on average. Its competing phases and elements may have used any of our builds. Put on one zero, their energies agreed within 0.13 meV per atom in nine of ten, but about one magnetic run in fifty ended in another state."}, "notes": ["A learned potential took the relaxation's first steps, and DFT finished it. No distortion of lower symmetry was looked for, except any that an order of spins or orbitals brings, so the crystal may be unstable against one.", "The hull is built from a list of measured and predicted phases of these elements, in the same method. Most of those were relaxed by a learned potential and then loosely by DFT, which in a few left the potential's cell as it was.", "A label such as K1 counts that element's sites, in the structure's order.", "The formation energy is relative to bcc K, fcc Sr (ferromagnetic in r²SCAN, unlike the real metal; the moments lower that metal by about 8 meV per Sr atom), fcc Ce and O₂ molecules.", "Our list of phases has no other structure of this formula, so none was compared.", "The gap in r²SCAN is typically 20 to 30% too narrow, by our tests."], "structure": {"cell": {"a": 6.274, "b": 3.636, "c": 6.526, "beta": 108.79}, "sites": [["K", "1a", 0, 0, 0], ["K", "1e", 0.5, 0.5, 0], ["Sr", "1f", 0, 0.5, 0.5], ["Ce", "1g", 0.5, 0, 0.5], ["O", "2m", 0.2675, 0, 0.6892], ["O", "2n", 0.289, 0.5, 0.3065]], "relaxed_in": "r²SCAN", "before_relaxation": {"source": "a calculated one from the Alexandria database", "space_group": "P2/m", "cell": {"a": 6.323, "b": 3.666, "c": 6.597, "beta": 108.74}, "sites": [["K", "1a", 0, 0, 0], ["K", "1e", 0.5, 0.5, 0], ["Sr", "1f", 0, 0.5, 0.5], ["Ce", "1g", 0.5, 0, 0.5], ["O", "2m", 0.2676, 0, 0.6879], ["O", "2n", 0.2899, 0.5, 0.3077]]}}, "values": {"formation_energy_eV_per_atom": -2.726, "energy_above_hull_meV_per_atom": 0, "cohesive_energy_eV_per_atom": 5.08, "band_gap_eV": 2.48, "gap_is_direct": false, "least_direct_gap_eV": 2.51, "density_g_per_cm3": 4.36, "volume_Å3_per_atom": 17.62, "magnetic_order": "none", "dimensions_of_bonding": 3, "is_polar": false, "nearest_neighbours_Å": {"Ce–O": 2.19, "Sr–O": 2.51, "K–O": 2.73}, "neighbours": {"K1": "6 O (4 at 2.87 and 2 at 3.02 Å) [KO₆ octahedron, angles 79 to 101°]", "K2": "6 O (2 at 2.73 and 4 at 2.76 Å) [KO₆ octahedron, angles 74 to 106°]", "Sr": "6 O (4 at 2.51 and 2 at 2.52 Å) [SrO₆ octahedron, angles 77 to 103°]", "Ce": "6 O (2 at 2.19 and 4 at 2.36 Å) [CeO₆ octahedron, angles 79 to 101°]", "O1": "1 Ce at 2.19 Å, 2 Sr at 2.51 Å and 3 K (2 at 2.76 and 1 at 3.02 Å)", "O2": "2 Ce at 2.36 Å, 1 Sr at 2.52 Å and 3 K (1 at 2.73 and 2 at 2.87 Å)"}, "shortest_distances_of_other_pairs_Å": {"K–K": 3.63, "Sr–Ce": 3.63, "Sr–Sr": 3.64, "Ce–Ce": 3.64, "K–Sr": 3.73, "K–Ce": 3.73}, "lowest_mixture_of_other_formulas": [{"formula": "K2CeO3", "space_group": "C2/m", "share_of_atoms": 0.75, "formation_energy_eV_per_atom": -2.642, "structure_is_by_analogy": true}, {"formula": "SrO", "space_group": "Fm-3m", "share_of_atoms": 0.25, "formation_energy_eV_per_atom": -2.976, "structure_is_from": "the Materials Project"}], "energy_above_that_mixture_meV_per_atom": 0}, "notes_on_the_results": {"notes": ["Through its 6 O, Sr shares edges with 2 Sr and 4 Ce. Through its 6 O, Ce shares edges with 4 Sr and 2 Ce. That count leaves out K.", "The relaxed crystal is itself among the listed phases, one from Alexandria.", "No moments survive from a start with parallel spins.", "The band gap is indirect, from Γ to the zone-boundary point k = (0.5, 0, −0.5). The least direct gap lies at Γ. Here k is in the reciprocal axes of the conventional cell."]}, "run_times": {"relaxation_and_ground_state": ["The learned potential PET-MAD, first guess at the structure, which DFT may not use (8 atoms): 12 s on 4 vCPUs (AMD EPYC).", "r²SCAN single point, 2 runs (8 atoms): 12 s (60 k-points, spin-polarised) and 19 s (250 k-points) on 4 vCPUs (Intel Xeon).", "r²SCAN relaxation (8 atoms, 60 k-points, 6 steps): 15 s on 4 vCPUs (Intel Xeon).", "r²SCAN single point with band energies, 2 runs (8 atoms, 60 k-points): 11 s (bands at 16 k-points) and 15 s (bands at 138 k-points) on 4 vCPUs (Intel Xeon).", "Together these used 5.6 vCPU-minutes."]}}